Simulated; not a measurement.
{"formula": "C6H14N4S2", "space_group": "P-1", "property": "band gap", "method": {"name": "HSE06, without phonons or spin–orbit coupling, but for the values that name the coupling", "program": "dft", "known_error": "In our tests on crystals of molecules or rare-gas atoms, HSE06's gap was 2 to 4.6 eV narrower than our G₀W₀'s and 3.8 narrower than one measured band gap, though 0.3 above one edge of absorption."}, "notes": ["HSE06's band edges were sought on its k-mesh, at points where the ground state's bands lie at or near their edges, and where its own levels pointed to a narrower gap. So a place that symmetry doesn't fix is usually taken from those bands, and is only rough.", "Coordinates of k are in the reciprocal axes of the conventional cell."], "structure": {"cell": {"a": 6.645, "b": 9.054, "c": 9.548, "alpha": 68.32, "beta": 81.65, "gamma": 76.28}, "sites": [["C", "2i", 0.1298, 0.2677, 0.3268], ["C", "2i", 0.1684, 0.2651, 0.1676], ["C", "2i", 0.2071, 0.6731, 0.2203], ["C", "2i", 0.2187, 0.1008, 0.0044], ["C", "2i", 0.2256, 0.5555, 0.697], ["C", "2i", 0.3342, 0.0401, 0.6673], ["H", "2i", 0.0107, 0.0806, 0.1969], ["H", "2i", 0.0596, 0.3581, 0.0896], ["H", "2i", 0.0976, 0.7206, 0.5024], ["H", "2i", 0.1044, 0.187, 0.9277], ["H", "2i", 0.1547, 0.8061, 0.6202], ["H", "2i", 0.1595, 0.4575, 0.6943], ["H", "2i", 0.1877, 0.3685, 0.3316], ["H", "2i", 0.2131, 0.1558, 0.4057], ["H", "2i", 0.2268, 0.9783, 0.0069], ["H", "2i", 0.2395, 0.5456, 0.8124], ["H", "2i", 0.2618, 0.0148, 0.2323], ["H", "2i", 0.3244, 0.2866, 0.1258], ["H", "2i", 0.3699, 0.1342, 0.969], ["H", "2i", 0.3791, 0.5515, 0.6385], ["N", "2i", 0.0922, 0.7129, 0.6157], ["N", "2i", 0.1255, 0.6946, 0.3311], ["N", "2i", 0.1585, 0.1061, 0.1586], ["N", "2i", 0.2219, 0.9507, 0.6853], ["S", "2i", 0.3136, 0.6432, 0.0656], ["S", "2i", 0.4857, 0.1658, 0.6419]], "relaxed_in": "r²SCAN+rVV10", "starting_structure": "a measured one from the Crystallography Open Database"}, "values": {"band_gap_eV": 5.57, "gap_type": "indirect", "valence_top_at": "near k = (0.39, 0.4, 0.23)", "conduction_bottom_at": "Γ", "least_direct_gap_eV": 5.6, "least_direct_gap_at": "near k = (0.16, 0.2, 0.04)", "band_gap_with_spin_orbit_eV": 5.56}, "ground_state": {"method": "r²SCAN+rVV10", "program": "dft", "energy_above_hull_meV_per_atom": 154, "band_gap_eV": 4.72, "magnetic_order": "none"}, "notes_on_the_results": {"notes": ["The gap with spin–orbit coupling is HSE06's, less the 0.01 eV that the coupling takes from the gap in r²SCAN on this structure."]}, "run_times": {"this_property": ["HSE06 single point with band energies (52 atoms, 12 k-points, bands at 9 k-points): 29 s on 16 vCPUs (AMD EPYC).", "r²SCAN single point, 2 runs (52 atoms): 6 s (24 k-points) and 16 s (80 k-points) on 16 vCPUs.", "r²SCAN single point with band energies, 3 runs (52 atoms, 24 k-points): from 7 s (bands at 15 k-points) to 20 s (bands at 68 k-points) on 16 vCPUs (AMD EPYC), summing to 41 s.", "r²SCAN+SOC single point with band energies (52 atoms, 24 k-points, with a search for the band edges over many further k-points): 25 s on 16 vCPUs (AMD EPYC).", "Together these used 31 vCPU-minutes.", "Of these, the runs added for a study of the band edges with spin–orbit coupling (methods run: r²SCAN, r²SCAN+SOC) used 23 vCPU-minutes.", "A calculation may also rest on runs that weren't added for it."]}}